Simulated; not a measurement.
{"formula": "Sb2TeS5", "space_group": "Cmcm", "property": "band gap", "method": {"name": "HSE06, without phonons or spin–orbit coupling, but for the values that name the coupling", "program": "dft"}, "notes": ["HSE06's band edges were sought on its k-mesh, at points where the ground state's bands lie at or near their edges, and where its own levels pointed to a narrower gap. So a place that symmetry doesn't fix is usually taken from those bands, and is only rough.", "The change that spin–orbit coupling makes to the gap is from HSE06 made self-consistent with it.", "Coordinates of k are in the reciprocal axes of the conventional cell."], "structure": {"cell": {"a": 5.376, "b": 14.383, "c": 12.362}, "sites": [["Sb", "8f", 0, 0.1677, 0.0648], ["Te", "4c", 0, 0.8305, 0.25], ["S", "4c", 0, 0.289, 0.25], ["S", "8f", 0, 0.0589, 0.609], ["S", "8f", 0, 0.3082, 0.5488]], "relaxed_in": "r²SCAN+rVV10", "starting_structure": "a calculated one from the Alexandria database"}, "values": {"band_gap_eV": 0.68, "gap_type": "indirect", "valence_top_at": "near k = (0.4, 1, 0)", "conduction_bottom_at": "near k = (0.51, 0.12, 0)", "least_direct_gap_eV": 0.82, "least_direct_gap_at": "near k = (0.51, 0.12, 0)", "band_gap_with_spin_orbit_eV": 0.67, "least_direct_gap_with_spin_orbit_eV": 0.81}, "ground_state": {"method": "r²SCAN+rVV10", "program": "dft", "energy_above_hull_meV_per_atom": 120, "band_gap_eV": 0.42, "band_gap_with_spin_orbit_eV": 0.4, "magnetic_order": "none"}, "notes_on_the_results": {"notes": ["At their nearest, the two edges' k-points lie 0.12 Å⁻¹ apart.", "The coupling changes the ground state's gap, and its direct gaps on average, by so little that the bands are taken not to be inverted by it."], "on_the_method": {"known_error": "In our tests on 27 semiconductors to which it gave under 1 eV, HSE06 missed the measured gap by 0.2 eV on average."}}, "run_times": {"this_property": ["HSE06 single point with band energies, 2 runs (16 atoms): 20 s (24 k-points, bands at 6 k-points) and 26 s (40 k-points, bands at 4 k-points) on 32 vCPUs.", "HSE06 single point with band energies (16 atoms, 12 k-points, bands at 6 k-points): 46 s on 16 vCPUs (Intel Xeon).", "HSE06+SOC single point with band energies (16 atoms, 24 k-points, bands at 3 k-points): 4.1 min on 16 vCPUs (AMD EPYC).", "Together these used 1.7 vCPU-hours."]}}